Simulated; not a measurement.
{"formula": "TiOCl", "space_group": "Pmmn", "property": "lattice thermal conductivity", "of": {"temperature_K": 600}, "method": {"name": "the phonons' Boltzmann equation with three-phonon, four-phonon and isotope scattering but none by spins, and wave-like tunnelling between branches, on forces from r²SCAN+U+rVV10", "program": "The DFT code, phono3py 4.13 and FourPhonon 1.3, with our own scripts for the force constants", "known_error": "In our test of r²SCAN+rVV10 near 300 K on 14 crystals of layers or chains, and none of molecules, it was typically a factor of 1.4 from the measured value, and mostly too high. None of those was a metal or a magnet, or held hydrogen."}, "notes": ["The conductivity is a mean over directions, for the perfect lattice as it is at 0 K, whether or not that survives to this temperature.", "The force constants were fitted to the forces in 76 randomly displaced supercells, with Born charges found by perturbation theory with PBEsol+U, on the crystal as relaxed in that, with a U of 4 eV on Ti.", "Across weak bonds the value is the least sure: in three layered crystals, other random supercells moved it by 11 to 24%, and the ratio of the best direction to the worst by up to 37%.", "The strongest bonds set the cubic forces' share, which says little of a loosely held atom.", "The carriers' medians are weighted by the heat that each mode carries, and that of the free path needn't be the product of the other two. These medians follow whichever modes still carry the heat, so more scattering can raise them.", "The carriers' speed along a direction is only its part that way, and the figures that name no direction are of the mean.", "Branches are counted from the lowest at each wavevector.", "The phonons' mesh has 2,023 wavevectors, and a listed mode's share of the heat is that of all its equivalent wavevectors together. The modes nearest Γ also stand for the longer waves that the mesh misses, so their shares, and those of the lowest frequencies, depend on the mesh. The four-phonon rates are sampled at random, so the lifetime and share of a mode that is scattered mostly that way can be far off.", "Tunnelling between branches is in the conductivity, and is left out of the shares of the heat and of the medians.", "The heat capacity and the diffusivity too are the vibrations' alone.", "Wavevectors q are in the reciprocal axes of the conventional cell.", "The remaining notes are on the crystal's structure and ground state.", "r²SCAN+U+rVV10 can choose the wrong magnetic order, or give one to a crystal that really has none.", "A U can give moments to a compound with one d electron that really has none, as it does the metal SrVO₃, and VO₂, whose ions really pair."], "caution": "Some of these results are doubtful; see the notes after them.", "values": {"conductivity_W_per_m_K": 4.8, "conductivity_by_axis_W_per_m_K": {"a": 5.8, "b": 7.8, "c": 0.75}, "isotopically_pure_conductivity_W_per_m_K": 4.8, "conductivity_in_100_nm_grains_W_per_m_K": 3.8, "conductivity_by_axis_within_one_100_nm_grain_W_per_m_K": {"a": 4.4, "b": 6.5, "c": 0.51}, "frequency_below_which_heat_is_carried_in_100_nm_grains_cm-1": {"50%": 133, "90%": 562}, "percent_of_heat_by_the_lowest_three_branches_in_100_nm_grains": 48, "lattice_thermal_diffusivity_mm2_per_s": 2.1, "isochoric_heat_capacity_MJ_per_m3_K": 2.29, "heat_carriers": {"median_free_path_nm": 9.2, "median_speed_km_per_s": 3.5, "median_lifetime_ps": 2.8, "percent_of_heat_capacity_that_carries_half_the_heat": 2.9}, "heat_carriers_along_the_best_direction": {"median_speed_km_per_s": 3.3, "median_lifetime_ps": 1.5, "percent_of_heat_capacity_that_carries_half_the_heat": 2.6}, "heat_carriers_along_the_worst_direction": {"median_speed_km_per_s": 1.9, "median_lifetime_ps": 24, "percent_of_heat_capacity_that_carries_half_the_heat": 0.06}, "frequency_below_which_heat_is_carried_cm-1": {"50%": 103, "90%": 511}, "percent_of_heat_by_frequency_cm-1": {"0 to 100": 50, "100 to 200": 23, "200 to 300": 9, "300 to 400": 6, "400 to 500": 2, "500 to 600": 5, "600 to 700": 5, "over 700": 1}, "percent_of_heat_by_branch": {"1": 13, "2": 23, "3": 23, "4": 6, "5": 6, "6": 1, "7 to 18": 28}, "modes_that_carry_the_most_heat": [{"branch": 2, "at": "q = (0, 1/17, 0)", "equivalent_wavevectors": 2, "frequency_cm-1": 21, "speed_km_per_s": 4.0, "lifetime_ps": 170, "percent_of_heat": 3.9}, {"branch": 2, "at": "q = (1/17, 0, 0)", "equivalent_wavevectors": 2, "frequency_cm-1": 23, "speed_km_per_s": 3.8, "lifetime_ps": 150, "percent_of_heat": 3.7}, {"branch": 2, "at": "q = (1/17, 0, 1/7)", "equivalent_wavevectors": 4, "frequency_cm-1": 26, "speed_km_per_s": 3.5, "lifetime_ps": 54, "percent_of_heat": 1.9}, {"branch": 3, "at": "q = (1/17, 0, 0)", "equivalent_wavevectors": 2, "frequency_cm-1": 32, "speed_km_per_s": 5.5, "lifetime_ps": 29, "percent_of_heat": 1.5}, {"branch": 2, "at": "q = (0, 1/17, 1/7)", "equivalent_wavevectors": 4, "frequency_cm-1": 25, "speed_km_per_s": 3.5, "lifetime_ps": 38, "percent_of_heat": 1.4}, {"branch": 3, "at": "q = (1/17, 0, 1/7)", "equivalent_wavevectors": 4, "frequency_cm-1": 37, "speed_km_per_s": 4.9, "lifetime_ps": 19, "percent_of_heat": 1.4}, {"branch": 3, "at": "q = (1/17, 1/17, 1/7)", "equivalent_wavevectors": 8, "frequency_cm-1": 52, "speed_km_per_s": 5.5, "lifetime_ps": 7.9, "percent_of_heat": 1.3}, {"branch": 2, "at": "q = (1/17, 1/17, 1/7)", "equivalent_wavevectors": 8, "frequency_cm-1": 35, "speed_km_per_s": 3.7, "lifetime_ps": 14, "percent_of_heat": 1.0}], "heat_capacity_weighted_anharmonic_linewidth_percent_of_frequency": 5.7, "that_linewidth_without_four_phonon_scattering_percent": 3.0, "cubic_forces_at_classical_thermal_displacements_percent_of_harmonic": 24, "four_phonon_percent_of_heat_carrying_phonons_scattering": 24, "tunnelling_percent_of_conductivity": 7}, "structure": {"origin_choice": 2, "cell": {"a": 3.414, "b": 3.774, "c": 7.973}, "sites": [["Ti", "2a", 0.25, 0.25, 0.1204], ["O", "2b", 0.25, 0.75, 0.0549], ["Cl", "2b", 0.25, 0.75, 0.6654]], "relaxed_in": "r²SCAN+U+rVV10 (U = 1.4 eV on Ti)", "starting_structure": "a measured one from the Crystallography Open Database"}, "ground_state": {"method": "r²SCAN+U+rVV10", "program": "dft", "energy_above_hull_meV_per_atom": 0, "magnetic_order": "antiferromagnetic"}, "notes_on_the_results": {"notes": ["The forces are those of the antiferromagnetic state that was calculated, at 0 K. Its spins or orbitals then have less symmetry than the crystal, so the fit averages the force constants over their domains, and misses the harmonic forces by 1.4%. Heat that the spins carry is left out, and so is their scattering of phonons. That scattering would lower the lattice's part, above all where the spins are disordered. In our test at 300 K, MnF₂, MnO and MnTe, and NiO and Fe₂O₃ with a U, came out at 0.7 to 1.4 times their measured conductivities, but Cr₂O₃ at 3.4 times.", "The conductivity would be 48% higher without four-phonon scattering, and 2% lower in the relaxation-time approximation.", "Our own correction for the longest sound waves, which phono3py's mesh samples poorly, gives 8% of the conductivity.", "The grains' walls are taken to scatter every phonon. The conductivity in grains includes 0.32 W/(m K) of tunnelling, which was calculated again with the walls' scattering added to the modes' widths. The values by axis within one grain include tunnelling.", "Tunnelling isn't calculated again for the mean values without four-phonon scattering and with one isotope of each element, but is held at 0.32 W/(m K).", "By the fitted force constants, the lowest optical mode at Γ is 90 cm⁻¹, moving the atoms mostly along b, with 100% of its kinetic energy on Cl; and the lowest mode of the waves that double the cell, at q = (0, 0, 1/2), is 26 cm⁻¹, moving the atoms mostly along a, with 53% of its kinetic energy on Ti, 33% on Cl and 14% on O. Under 40 cm⁻¹ the fit can be off by tens of cm⁻¹, and can hide a weak instability. A mode can be low because its atoms are heavy, so these shares needn't show which atom is held most loosely.", "At 600 K its phonons are strongly damped. Heat then also shifts their frequencies, which is left out, and can change the value by a third or more.", "A separate calculation of its harmonic spectrum, by frozen waves, found no imaginary mode at its own wavevectors."]}, "run_times": {"this_property": ["Drawing of randomly displaced supercells: 1 s on 4 vCPUs (AMD EPYC).", "r²SCAN+U+rVV10 single point, 80 runs (spin-polarised): from 17 s (36 atoms, 10 k-points) to 84 s (60 atoms, 18 k-points) on 16 vCPUs (AMD EPYC), summing to 53 min.", "PBEsol+U single point, 4 runs (12 atoms, spin-polarised): from 9 s (54 k-points) to 12 s (24 k-points, light settings) on 4 vCPUs (Intel Xeon), summing to 42 s.", "PBEsol+U search for the lowest filling of the orbitals, 2 runs (12 atoms, 18 k-points, spin-polarised, light settings): 7 to 43 s each on 4 vCPUs (Intel Xeon).", "PBEsol+U relaxation, 3 runs (12 atoms, spin-polarised): from 11 s (48 k-points, 2 steps) to 1.7 min (54 k-points, 10 steps) on 16 vCPUs (Intel Xeon), summing to 2.0 min.", "PBEsol+U single point with band energies, 2 runs (12 atoms, 168 k-points, spin-polarised): 14 s (bands at 109 k-points) and 32 s (bands at 50 k-points) on 16 vCPUs (Intel Xeon).", "PBEsol+U DFPT permittivity and Born charges with their ground state (12 atoms, 72 k-points, further k-points of its own for the field's response, spin-polarised): 42 s on 16 vCPUs (AMD EPYC).", "phono3py and FourPhonon, phonon Boltzmann transport with three-phonon scattering and randomly sampled four-phonon processes, after a fit of force constants to given forces (6 atoms, 2,023 three-phonon q-points): 3.4 min on 16 vCPUs (AMD EPYC).", "Together these used 16 vCPU-hours."]}}